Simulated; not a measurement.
{"formula": "RbYCuBr5", "space_group": "C2/c", "property": "electric field gradients and quadrupole couplings", "method": {"name": "r²SCAN+rVV10", "program": "dft", "known_error": "In our tests on 74 crystals, 83 quadrupole couplings of various elements lay typically 10% from the measured ones, and within 25% four times in five, though small ones can be far off."}, "notes": ["The gradients are for atoms at rest. Vzz is the tensor's principal value of largest size. A coupling is the size of eQVzz/h, for the isotope's tabulated quadrupole moment Q (Stone, IAEA, INDC(NDS)-0833, 2021). A site's number counts its element's sites in the structure's order.", "The remaining notes are on the crystal's structure and ground state.", "r²SCAN binds monovalent Cu in halides too weakly against divalent Cu and the metal, by 0.3 to 0.5 eV for each Cu atom in our tests against measurement. So it makes the real CuCl, CuBr and CuI unstable, and halides with less Cu too stable.", "r²SCAN+rVV10 puts Cu's and Ag's filled d levels too high, so such a compound's gap is typically 1 to 2 eV too narrow, and can close."], "caution": "Some of these results are doubtful; see the notes after them.", "structure": {"cell": {"a": 9.085, "b": 12.111, "c": 10.22, "beta": 111.43}, "sites": [["Rb", "4e", 0, 0.3642, 0.25], ["Y", "4a", 0, 0, 0], ["Cu", "4e", 0, 0.6875, 0.25], ["Br", "4e", 0, 0.0881, 0.25], ["Br", "8f", 0.1192, 0.2053, 0.6139], ["Br", "8f", 0.1929, 0.4199, 0.9438]], "relaxed_in": "r²SCAN+rVV10", "starting_structure": "a calculated one from the Alexandria database"}, "values": {"sites": {"Rb": {"Vzz_1e21_V_per_m2": 4.44, "asymmetry": 0.31, "isotope": "87Rb", "quadrupole_coupling_size_MHz": 14.3, "highest_NQR_line_MHz": 7.29}, "Y": {"Vzz_1e21_V_per_m2": -1.72, "asymmetry": 0.94}, "Cu": {"Vzz_1e21_V_per_m2": -1.05, "asymmetry": 0.12, "Vzz_axis": "along c", "isotope": "63Cu", "quadrupole_coupling_size_MHz": 5.58, "highest_NQR_line_MHz": 2.8}, "Br1": {"Vzz_1e21_V_per_m2": 12.1, "asymmetry": 0.54, "isotope": "79Br", "quadrupole_coupling_size_MHz": 90.3, "highest_NQR_line_MHz": 47.3}, "Br2": {"Vzz_1e21_V_per_m2": 14.0, "asymmetry": 0.43, "isotope": "79Br", "quadrupole_coupling_size_MHz": 105, "highest_NQR_line_MHz": 53.9}, "Br3": {"Vzz_1e21_V_per_m2": 16.0, "asymmetry": 0.42, "isotope": "79Br", "quadrupole_coupling_size_MHz": 120, "highest_NQR_line_MHz": 61.5}}}, "ground_state": {"method": "r²SCAN+rVV10", "program": "dft", "energy_above_hull_meV_per_atom": 53, "magnetic_order": "none"}, "notes_on_the_results": {"notes": ["By Löwdin's projections, Cu's d orbitals hold 9.90 electrons, and dxy + dx²−y² − (dxz + dyz)/2 − dz² is +0.01, with z along the axis of Vzz. These counts move charge from anions to cations, so they compare only between sites with like neighbours, and to about 0.03 electron. A positive imbalance makes Vzz more positive, but uneven p orbitals, which aren't counted, often outweigh it.", "Where the asymmetry is near 1, Vzz's sign and axis say little."]}, "run_times": {"this_property": ["r²SCAN+rVV10 single point with electric field gradients (16 atoms, 84 k-points): 19 s on 16 vCPUs (Intel Xeon).", "r²SCAN+rVV10 single point (16 atoms, 84 k-points): 26 s on 16 vCPUs (Intel Xeon).", "Together these used 12 vCPU-minutes."]}}